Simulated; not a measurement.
{"formula": "La2Ag6Zn", "space_group": "P-3m1", "property": "orbital make-up of the electronic states", "method": {"name": "r²SCAN, with Löwdin's projections of the states", "program": "our DFT code", "known_error": "In our tests on 61 crystals, our DFT code and VASP agreed within 0.05 eV on a centre and 1 point on a share nine times in ten, but another choice of orbitals often changes a share by 10 to 60% of itself, and typically moves a centre by 0.1 eV, or by 0.3 for an early metal's d and 0.7 for a metal's p."}, "notes": ["Our DFT code projects the states on free atoms' orbitals, made orthogonal by Löwdin's method, and our own script averages over energy, so counts and shares are approximate.", "A shell's centre is the mean energy of the middle 80% of its filled states, over all its element's atoms, and its marks are the means around their 10% and 90% points. Its count includes its share of the bonds, so a formally empty shell has one too.", "In our tests against measurement (in arXiv:1505.05245 and arXiv:2007.11150), r²SCAN put the d states of Zn and Cd 1.6 to 3.2 eV too high.", "Energies are from the Fermi level, and states are counted down to −12 eV, or −17 for La 5d and Zn 3d. A shell may have gaps between its marks, so its centre is a mean and needn't be a level. Weight in a distant band can pull a mark far out, and the centre too.", "Densities of states are of both spins, and are converged to about 5%, except beside narrow peaks and in dips. Those at the Fermi level are averaged over about 0.1 eV, so beside a steep edge they take in its tail.", "The rest of the states lies in shells that aren't named, such as most elements' outer s, or in no orbital, as between the atoms. Most metals' empty p shells aren't projected on, so their neighbours' counts and shares take in part of that weight.", "The d shell of La is wide enough to take in part of the neighbours' states, so its weight in the filled states and at the Fermi level can be too high.", "The f shell of La is empty in the free atom, so its count is mixed in from other states, and its weight in the filled states and at the Fermi level depends much on the projection."], "structure": {"cell": {"a": 6.088, "c": 6.088}, "sites": [["La", "2d", "1/3", "2/3", 0.154], ["Ag", "6i", 0.1756, 0.8244, 0.6743], ["Zn", "1a", 0, 0, 0]], "relaxed_in": "r²SCAN", "starting_structure": "a calculated one from the Alexandria database"}, "values": {"filled_shells": {"La 5d": {"electrons_per_atom": 2.4, "centre_eV": -2.13, "lower_mark_eV": -5.7, "upper_mark_eV": -0.2}, "La 4f": {"electrons_per_atom": 0.1, "centre_eV": -2.07, "lower_mark_eV": -5.6, "upper_mark_eV": -0.1}, "Ag 4d": {"electrons_per_atom": 9.8, "centre_eV": -5.02, "lower_mark_eV": -5.9, "upper_mark_eV": -4.0}, "Zn 3d": {"electrons_per_atom": 10.0, "centre_eV": -7.28, "lower_mark_eV": -7.4, "upper_mark_eV": -6.8}}, "states_at_the_fermi_level_per_eV_per_atom": 0.62, "mean_states_per_eV_per_atom_in_ranges_from_the_fermi_level": {"−1.5 to 0 eV": 0.44, "−0.3 to 0 eV": 0.59, "0 to 0.3 eV": 0.57, "0 to 1.5 eV": 0.73}, "shares_at_the_fermi_level_percent": {"La 5d": 51, "Ag 4d": 6, "La 4f": 5, "the rest": 39}, "states_at_the_fermi_level_per_eV_per_atom_of_its_element": {"La 5d": 1.43, "La 4f": 0.13, "Ag 4d": 0.051, "Zn 3d": 0.009}}, "ground_state": {"method": "r²SCAN", "program": "our DFT code", "energy_above_hull_meV_per_atom": 77, "magnetic_order": "none"}, "notes_on_the_results": {"notes": ["Within 1.5 eV of the Fermi level the density of states, per eV and atom and averaged over about 0.1 eV, is highest (1.14) at the upper end of that range. Within 1.5 eV of the Fermi level it is lowest (0.24) at −1.40 eV."]}, "run_times": {"this_property": ["Our DFT code, r²SCAN single point with density of states (9 atoms, 294 k-points, 1,859-point k-mesh for the density of states): 14 s on 16 vCPUs (AMD EPYC)."]}}